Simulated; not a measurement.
{"material": "amorphous Sb₂₄Te₄₆Se₃₀", "family": "infrared chalcogenide glasses", "design": {"base": "Te", "second": "Se", "second_percent": 30, "third": "Sb", "third_percent": 24, "fourth": null, "fourth_percent": 0}, "nominal_atomic_percent": {"Sb": 24.0, "Se": 30.0, "Te": 46.0}, "method": "One cell of this glass, which learned potentials quenched from the melt and DFT then relaxed. One cell's values scatter about the glass's. The melts were cooled under a load, which was chosen to bring six trial glasses near their measured densities. So fast a quench leaves more disorder than a real glass has, and the composition may really crystallise or unmix. VASP then calculated the cells in r²SCAN+rVV10 at one k-point, without spin. A cell counts as relaxed if no force is over 0.15 eV/Å. A learned potential proposes how the ions follow a strain or a field, and directions in which it slides are pinned. That can leave one cell's modulus a fifth too high. The moduli are Voigt's averages, an upper bound. Neighbours are counted within 0.4 Å of the sum of their covalent radii but not across four-membered rings, and their means are over the atoms. The mean bond length averages each kind of bond's median. The formation energy is from the elements' crystals and molecules, whose runs had their own cutoff and k-meshes, with no correction. The electrons' responses are plain r²SCAN's. The spectrum is of independent electrons on a finer mesh, with the empty bands raised by HSE06's shift. Tauc's line is fitted where α is 100,000 to 400,000 per cm. The index is at 1550 nm, from that spectrum alone. The index leaves out the defects' absorption, below the Tauc gap or under 0.25 eV in r²SCAN. A nearly gapless cell's index can be a fifth from the others'.", "check_against_measurements": {"summary": "Against measurements on chalcogenide films and glasses, this method's mean error, and its root-mean-square error in a change, were: density 3% low and 4% (32 cases, and 1 with no value); Young's modulus 14% low and 20% (32 cases); index 7% high and 11% (18 cases); dielectric constant κ 4% high and 24% (8 cases, and 2 with no value); Tauc gap 22% low and 29% (27 cases). Over amorphous materials of all sorts, they were 1% high and 2% for 50 bond lengths, and 1% high and 13% for 53 coordination numbers. Between like materials the Tauc gap did no better than predicting no change. There were too few cases to judge dielectric constant κ. No formation energy or thermal conductivity was compared.", "properties": {"density": {"bar": "met", "least_change_taken_as_resolved": "10%"}, "Young's modulus": {"bar": "missed, with an error in a change of 20%, against a bar of 13% and 44% for predicting no change", "least_change_taken_as_resolved": "22%"}, "refractive index": {"bar": "missed, with an error in a change of 11%, against a bar of 3.5% and 22% for predicting no change", "least_change_taken_as_resolved": "13%"}, "mean bond length": {"bar": "missed, with an error in a change of 2.7% among films, against a bar of 2% and 22% for predicting no change", "least_change_taken_as_resolved": "4%"}, "mean coordination number": {"bar": "missed, with an error in a change of 13% (15% among films), against a bar of 10% and 69% for predicting no change", "least_change_taken_as_resolved": "17%"}}, "failed": {"Tauc gap, between like materials": "an error in a change of 29%, against a bar of 9% and 24% for predicting no change"}}, "atoms_in_the_cell": {"Sb": 24, "Se": 30, "Te": 46}, "density_g_per_cm3": 5.54, "youngs_modulus_gpa": 20.026, "mean_coordination": 2.4, "mean_bond_length_angstrom": 2.744, "formation_energy_ev_per_atom": -0.034, "bulk_modulus_gpa": 17.19, "shear_modulus_gpa": 7.668, "failures": [], "structure_from_the_learned_potential": {"cubic_cell_side_angstrom": 14.844, "positions_angstrom": {"Sb": [[13.586, 7.409, 13.075], [6.245, 6.751, 9.818], [13.722, 2.373, 5.526], [8.415, 5.007, 5.839], [14.428, 13.673, 1.029], [10.334, 1.658, 9.643], [6.54, 1.913, 6.427], [2.196, 8.315, 6.635], [3.139, 14.625, 2.536], [5.371, 7.589, 4.414], [4.146, 4.576, 12.335], [13.378, 12.14, 8.838], [10.698, 10.171, 10.542], [7.025, 0.982, 2.832], [3.772, 0.931, 10.07], [9.523, 6.796, 12.171], [8.625, 8.977, 7.235], [2.682, 3.585, 4.975], [1.956, 0.2, 6.626], [0.996, 4.585, 9.139], [1.254, 8.403, 10.382], [13.039, 7.007, 1.949], [4.688, 12.013, 4.871], [2.964, 11.753, 9.163]], "Se": [[6.196, 3.896, 4.74], [4.77, 4.492, 9.833], [11.332, 14.377, 10.816], [13.347, 10.976, 11.131], [6.926, 6.928, 6.843], [10.472, 13.276, 7.272], [8.511, 5.491, 10.163], [3.295, 2.278, 7.449], [14.46, 0.905, 7.525], [8.544, 1.031, 4.916], [3.559, 6.176, 6.027], [0.283, 7.041, 0.376], [10.738, 0.793, 7.21], [11.527, 7.473, 5.091], [3.482, 8.525, 9.077], [1.363, 1.346, 4.196], [8.088, 9.348, 9.764], [1.819, 14.142, 9.564], [0.389, 4.482, 5.818], [11.781, 10.255, 7.981], [4.91, 9.56, 6.038], [0.785, 11.089, 7.794], [4.699, 12.809, 7.482], [4.128, 1.866, 1.227], [11.588, 7.733, 14.682], [11.537, 7.675, 10.769], [13.273, 0.168, 2.932], [8.02, 3.455, 7.918], [1.417, 5.965, 11.398], [4.902, 0.059, 4.435]], "Te": [[6.81, 10.761, 13.004], [9.6, 1.761, 1.162], [1.887, 4.818, 2.344], [10.802, 3.33, 3.319], [11.65, 11.575, 3.592], [4.605, 12.186, 1.6], [7.635, 0.837, 10.115], [7.303, 3.837, 0.582], [13.34, 9.32, 5.227], [13.289, 4.529, 12.855], [14.76, 7.185, 8.097], [10.802, 14.219, 2.811], [12.98, 0.818, 14.372], [0.617, 10.049, 13.973], [4.462, 5.704, 1.445], [9.816, 10.395, 13.512], [2.282, 14.356, 13.943], [13.053, 11.149, 1.278], [9.044, 6.558, 2.72], [0.609, 8.151, 3.861], [7.955, 12.809, 7.515], [8.412, 14.485, 13.97], [7.4, 6.908, 0.457], [8.104, 9.071, 3.718], [7.833, 12.935, 10.351], [4.064, 11.269, 12.541], [5.612, 7.153, 12.613], [13.042, 4.145, 1.931], [4.659, 14.311, 12.558], [6.694, 3.159, 12.864], [1.59, 12.121, 4.647], [7.673, 11.988, 4.538], [3.034, 8.653, 13.149], [3.552, 8.282, 2.205], [7.761, 13.185, 1.925], [13.516, 0.568, 11.678], [2.01, 11.183, 2.086], [10.691, 12.908, 14.135], [13.023, 4.109, 9.71], [1.794, 2.675, 0.566], [11.904, 3.877, 7.093], [10.672, 6.956, 7.469], [10.558, 4.235, 12.97], [0.522, 12.509, 12.619], [1.908, 2.516, 11.39], [7.008, 9.814, 0.882]]}}, "structure_relaxed_by_dft": {"cubic_cell_side_angstrom": 14.956, "positions_angstrom": {"Sb": [[13.447, 7.342, 13.33], [6.128, 6.407, 10.041], [13.776, 2.357, 5.671], [8.459, 5.228, 5.774], [14.743, 13.727, 0.824], [10.549, 1.893, 9.511], [6.601, 2.057, 6.236], [2.013, 8.602, 6.987], [2.826, 0.003, 2.532], [5.25, 7.747, 4.733], [4.198, 4.237, 12.728], [13.175, 12.178, 9.135], [10.289, 10.004, 10.932], [7.004, 0.878, 2.6], [4.022, 0.852, 9.906], [9.411, 6.428, 12.4], [8.515, 9.05, 7.357], [2.705, 3.715, 5.016], [1.907, 0.195, 6.785], [0.914, 4.842, 9.201], [1.544, 8.334, 11.075], [12.756, 7.279, 2.091], [5.008, 12.071, 4.734], [3.318, 11.822, 8.345]], "Se": [[6.23, 4.113, 4.667], [4.686, 4.168, 10.176], [11.559, 14.763, 10.766], [13.536, 10.837, 11.324], [6.857, 6.986, 6.976], [10.758, 13.521, 7.263], [8.46, 5.225, 10.32], [3.31, 2.209, 7.656], [14.497, 0.805, 7.648], [8.523, 1.091, 4.677], [3.342, 6.48, 6.094], [14.9, 7.139, 0.605], [10.894, 0.917, 7.069], [11.004, 7.948, 5.077], [3.527, 8.404, 9.374], [1.429, 1.514, 4.268], [7.928, 9.369, 9.897], [2.14, 13.97, 9.382], [0.405, 4.43, 6.054], [11.336, 10.397, 8.529], [5.147, 9.875, 6.266], [0.016, 11.192, 7.44], [5.105, 13.29, 7.11], [3.722, 2.196, 1.102], [11.332, 7.428, 14.817], [11.334, 7.573, 11.011], [13.619, 0.232, 2.685], [8.141, 3.498, 7.74], [1.389, 5.795, 11.689], [4.962, 0.122, 4.089]], "Te": [[7.972, 10.102, 13.6], [10.272, 1.827, 1.128], [1.805, 5.208, 2.673], [10.721, 3.368, 3.583], [11.978, 11.762, 3.909], [4.076, 12.442, 0.801], [7.894, 0.999, 10.228], [7.202, 3.697, 0.789], [13.245, 9.775, 5.827], [13.352, 4.45, 12.951], [14.816, 7.344, 8.347], [11.102, 14.492, 2.633], [13.636, 0.9, 14.146], [0.709, 10.085, 14.209], [4.435, 5.834, 1.701], [10.264, 10.894, 0.037], [2.898, 14.107, 13.728], [13.263, 11.199, 1.568], [9.106, 6.546, 2.782], [0.271, 8.718, 4.248], [8.226, 13.051, 7.433], [8.909, 0.015, 14.014], [7.417, 6.5, 0.522], [8.162, 9.277, 3.175], [8.011, 13.196, 10.271], [4.387, 11.044, 10.827], [5.573, 6.944, 12.776], [13.02, 4.448, 2.465], [5.125, 13.477, 12.054], [6.75, 2.836, 13.175], [1.922, 12.706, 4.545], [8.003, 12.221, 4.414], [3.126, 8.671, 13.477], [3.569, 8.489, 2.336], [8.112, 13.338, 1.808], [13.94, 0.589, 11.443], [1.897, 11.263, 2.163], [10.891, 13.127, 13.56], [13.1, 4.228, 9.743], [1.414, 3.166, 0.784], [12.058, 4.129, 7.058], [10.559, 7.04, 7.435], [10.658, 3.88, 12.942], [0.495, 12.334, 12.556], [2.29, 1.933, 11.804], [6.344, 9.608, 1.105]]}}, "run_times": ["melt and quench on a learned NEP in LAMMPS, and an anneal on PET-MAD-S 1.6, 6 runs (100 atoms): 999 to 1,128 s each on 4 vCPUs (AMD EPYC).", "r²SCAN+rVV10 relaxation in VASP, 6 runs (100 atoms): 870 to 3,755 s each on 16 vCPUs (AMD EPYC, Intel Xeon).", "r²SCAN response to a field in VASP, with no result, 3 runs: 113 to 149 s each on 16 vCPUs (AMD EPYC).", "r²SCAN+rVV10 elastic constants in VASP, 6 runs (100 atoms): 985 to 1,698 s each on 16 vCPUs (AMD EPYC, Intel Xeon).", "HSE06 levels in VASP, 4 runs (100 atoms): 198 to 324 s each on 16 vCPUs (AMD EPYC, Intel Xeon).", "r²SCAN optical spectrum in VASP, 4 runs (100 atoms): 435 to 954 s each on 16 vCPUs (AMD EPYC, Intel Xeon).", "r²SCAN response to a field in VASP (100 atoms): 1,963 s on 16 vCPUs (Intel Xeon).", "r²SCAN+rVV10 force constants in VASP (100 atoms): 775 s on 16 vCPUs (AMD EPYC)."]}